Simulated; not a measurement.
{"fragment": "NH3", "formula": "H3N", "covered_by": "NH*, 16 in the cell, or 14.4 a nm²", "face": "Mo(321)", "about": "Part of a network of reactions for the thermal atomic layer deposition of Mo on itself. The slab was cut from the crystal at rev-vdW-DF2's lattice (a = 3.149 Å), and is 8.2 Å thick, with its lowest 45% of atoms held. It has narrow (110) terraces, between close-packed steps. In rev-vdW-DF2's tests of this slab with Cl, CO and an adatom, a finer k-mesh than the energies' moved an energy of adsorption by up to 0.02 eV (0.9%), a wider cell (where the site was the same) by 0.010 eV (0.5%), and more held layers by 0.007 eV (0.4%), where the percentages are of those energies' mean size.", "method": "Plane-wave PAW DFT in our DFT code. rev-vdW-DF2 made the structures and vibrations, from starts that learned potentials proposed, and r²SCAN+rVV10, optB88-vdW and RPBE are single points on those structures. optB88-vdW is close kin to rev-vdW-DF2, so their agreement shows little. RPBE has no dispersion, so it binds large fragments too weakly, to the slab and to each other. A star marks what is adsorbed. Energies are electronic, with no zero-point energy unless they say so. PET-MAD ran with D3 dispersion. The slab is Mo66, with its lowest 30 atoms held, in a cell of 1.11 nm² by 25 Å, with a dipole correction. Its k-mesh is 2×2 shifted for structures and 3×3 for energies, which are extrapolated from a Gaussian smearing of 0.2 eV. Each energy had a search for lower electronic states. rev-vdW-DF2's also tested for a magnet, and the other methods have spin only where it found one. In a bond or a structure the slab's atoms are marked (s) and the layer's (l), and z is from the slab's highest atom under the layer alone. Atoms count as bonded within 1.22 times the sum of their covalent radii plus 0.1 Å, and hollows of different stacking aren't told apart. Wavenumbers are with the slab held still, so by the reduced mass the stretch of a bond to one of its atoms is too low, by up to about half where that atom is much the lighter. The layer is held still too, so the stretch of a heavy atom's bond to one of its light atoms can be several times too low. The layer's copies are spectators, and whatever the equation names is added to them. Every structure has that same count, which stay whole on the slab but are arranged anew, and its energy is taken against the layer alone, as its own search arranged it, which needn't be the lowest way. What is added can squeeze the spectators into the rest of a small cell, which can cost more than on a wide face at this coverage. Only a metal atom that is added, bare or in a complex, may bond to spectators, and not if one of its ligands is their like. Any other bond to one counts as another species, and so as another step. Whether such a layer would form, or last at a process's temperature, isn't tested here.", "the_layer_alone_in_rev-vdW-DF2": {"copies_by_their_bonds": {"N to 3 Mo": 6, "N to 4 Mo": 6, "N to 2 Mo": 4}}, "known_errors": ["Against 9 binding energies of H, O and small molecules on Ru, Rh and Ir, derived from measurements, the mean absolute error was 0.33 eV (29% of the mean size) in rev-vdW-DF2, 0.49 (43%) in r²SCAN+rVV10, 0.33 (29%) in optB88-vdW and 0.29 (25%) in RPBE. In rev-vdW-DF2, all of them were too strong. RPBE's error is mostly that of NH₃ and two alkanes, which it binds too weakly or not at all. In rev-vdW-DF2, 7 differences between them of over 0.2 eV (0.61 on average) were 25% off, and 100% had the right sign. So rev-vdW-DF2 missed our pass mark (0.2 eV and 25%, with differences under 50% off and 85% right in sign). Trends between faces are barely tested. No measured case had a halogen, a precursor or a large ligand, or was on Mo or a compound.", "That check is of clean faces. Among spectators only two values were checked, water's binding among O on Ru and CO's barrier to burning among O on Rh (with 0.44 of a layer, against the measured 0.5), and the mean absolute error was 0.18 eV (20% of the mean size) in rev-vdW-DF2, 0.33 (37%) in r²SCAN+rVV10, 0.18 (21%) in optB88-vdW and 0.27 (30%) in RPBE. These are too few for a pass.", "A lower arrangement may exist. A fragment that is no step's reactant has seldom had such a start.", "Of 161 random states and tops on covered faces, a search twice as long from another seed found one lower by over 0.1 eV for 29 (18%), by 1.12 eV at most, and only a higher one for 25. It found one for 1 of the 2 that had none.", "In 14 random cases with no spin in the narrower cells, VASP's r²SCAN+rVV10 gave the saddles' heights over their two ends within 0.008 eV of this program's on average (1.0% of their mean size), and 0.04 eV at worst."], "search": "The learned potential PET-MAD relaxed 68 starts, and then 32 changes to the lowest. Some were set aside, as two spectators came within bonding distance (16 starts). Another learned potential relaxed the lowest again. DFT relaxed 4 of the proposed structures.", "reaction": "NH3(g) → NH3*", "its_energy_eV": {"covered": {"rev-vdW-DF2": -0.7, "r²SCAN+rVV10": -0.8, "optB88-vdW": -0.73, "RPBE": -0.15, "range": "0.65 eV, 109% of their mean size (0.10 eV without RPBE)", "signs": "agree"}, "clean": {"rev-vdW-DF2": -1.19, "r²SCAN+rVV10": -1.3, "optB88-vdW": -1.19, "RPBE": -0.76}}, "rise_from_the_clean_face_eV": {"rev-vdW-DF2": 0.49, "r²SCAN+rVV10": 0.5, "optB88-vdW": 0.46, "RPBE": 0.61, "range": "0.15 eV, 29% of their mean size (0.04 eV without RPBE)", "signs": "agree"}, "in_rev-vdW-DF2": {"bonded": "N to 1 Mo", "bonded_on_the_clean_face": "N to 1 Mo", "bonds_to_the_slab_Å": {"N1–Mo(s)": [2.33]}, "own_bonds_Å": {"N1–H2": 1.04, "N1–H3": 1.02, "N1–H4": 1.03}, "bader_charge_e": 0.05, "bader_charges_e": {"N1": -1.05, "H2": 0.39, "H3": 0.36, "H4": 0.35}, "work_function_eV": {"the_layer_alone": 3.25, "with_it": 2.71}, "wavenumbers_cm-1": "107 150 173 295 550 594 1167 1567 1595 3176 3358 3435", "to_the_nearest_spectators_Å": ["H2–N(l) 2.36", "H2–H(l) 2.50", "N1–N(l) 2.88"], "structure_Å": "N1 0.00 0.00 2.03; H2 -0.55 0.88 2.11; H3 -0.47 -0.70 2.61; H4 0.93 0.16 2.43; Mo(s) 0.24 -0.87 -0.12; N(l) -2.41 2.12 1.37; H(l) -0.29 2.90 0.66; N(l) 1.63 0.68 -0.25"}, "run_times": ["a search for a fragment's layers with the learned potential PET-MAD (114 atoms): 2,376 s on 16 vCPUs (AMD EPYC).", "anneals by molecular dynamics, and relaxations with a learned potential, and not DFT (98 atoms): 132 s on one shared H100.", "relaxations with a learned potential, and not DFT, 2 runs (98 to 102 atoms): 1 to 5 s each on one shared H100.", "rev-vdW-DF2 relaxation of a slab in our DFT code, 9 runs (98 to 102 atoms): 82 to 575 s each on 16 vCPUs (AMD EPYC, Intel Xeon).", "rev-vdW-DF2 single point on a slab in our DFT code, with a search for lower electronic states, 3 runs (98 to 102 atoms): 36 to 405 s each on 16 vCPUs (AMD EPYC).", "a search for a fragment's poses with the learned potential PET-MAD (70 atoms): 137 s on 16 vCPUs (AMD EPYC).", "a search for a fragment's poses among spectators with the learned potential PET-MAD (102 atoms): 414 s on 16 vCPUs (Intel Xeon).", "r²SCAN+rVV10 single point on a slab in our DFT code, with a search for lower electronic states, 2 runs (98 to 102 atoms): 230 to 269 s each on 16 vCPUs (AMD EPYC, Intel Xeon).", "optB88-vdW single point on a slab in our DFT code, with a search for lower electronic states, 2 runs (98 to 102 atoms): 75 to 140 s each on 16 vCPUs (AMD EPYC, Intel Xeon).", "RPBE single point on a slab in our DFT code, with a search for lower electronic states, 2 runs (98 to 102 atoms): 75 to 102 s each on 16 vCPUs (AMD EPYC, Intel Xeon).", "rev-vdW-DF2 force constants of an adsorbate by finite differences in our DFT code (102 atoms): 422 s on 16 vCPUs (AMD EPYC)."]}